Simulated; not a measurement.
{"formula": "RbSrPO4", "space_group": "Pnma", "property": "band gap", "method": {"name": "HSE06, without phonons or spin–orbit coupling, but for the values that name the coupling", "program": "dft"}, "caution": "The crystal's structure or ground state is in some doubt; see the notes after the results.", "values": {"band_gap_eV": 7.05, "gap_type": "direct", "valence_top_at": "Γ", "conduction_bottom_at": "Γ", "least_direct_gap_eV": 7.05, "band_gap_with_spin_orbit_eV": 7.05}, "structure": {"cell": {"a": 7.519, "b": 5.612, "c": 9.753}, "sites": [["Rb", "4c", 0.1499, 0.25, 0.0862], ["Sr", "4c", -0.0002, 0.25, 0.6947], ["P", "4c", 0.2233, 0.25, 0.4164], ["O", "4c", 0.0187, 0.25, 0.4238], ["O", "4c", 0.2989, 0.25, 0.5647], ["O", "8d", 0.2139, 0.5232, 0.8397]], "relaxed_in": "r²SCAN", "starting_structure": "a calculated one from the Materials Cloud three-dimensional crystals database, as copied in the data set Massive Atomic Diversity"}, "ground_state": {"method": "r²SCAN", "program": "dft", "energy_above_hull_meV_per_atom": 0, "band_gap_eV": 6.06, "magnetic_order": "none"}, "notes_on_the_results": {"notes": ["Spin–orbit coupling doesn't change the gap in r²SCAN on this structure, and so is taken not to change HSE06's.", "The remaining notes are on the crystal's structure and ground state.", "Learned potentials relaxed some other structures of this formula and put them higher, and DFT didn't calculate them, so one may still be lower."], "on_the_method": {"known_error": "In our tests on 19 crystals other than halides to which it gave over 6 eV, HSE06 missed the measured gap, mostly an edge of absorption, by 0.65 eV on average, and was usually too narrow."}}, "run_times": {"this_property": ["HSE06 single point with band energies (28 atoms, 18 k-points, bands at 6 k-points): 31 s on 16 vCPUs (AMD EPYC).", "r²SCAN+SOC single point with band energies (28 atoms, 24 k-points, with a search for the band edges over many further k-points): 29 s on 16 vCPUs (AMD EPYC).", "Together these used 16 vCPU-minutes.", "Of these, the runs added for a study of the band edges with spin–orbit coupling (methods run: r²SCAN+SOC) used 7.7 vCPU-minutes.", "A calculation may also rest on runs that weren't added for it."]}}